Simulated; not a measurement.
{"formula": "LiSmGe2", "space_group": "Pnma", "property": "orbital make-up of the electronic states", "method": {"name": "r²SCAN, with Löwdin's projections of the states", "program": "our DFT code", "known_error": "In our tests on 61 crystals, our DFT code and VASP agreed within 0.05 eV on a centre and 1 point on a share nine times in ten, but another choice of orbitals often changes a share by 10 to 60% of itself, and typically moves a centre by 0.1 eV, or by 0.3 for an early metal's d and 0.7 for a metal's p."}, "notes": ["Our DFT code projects the states on free atoms' orbitals, made orthogonal by Löwdin's method, and our own script averages over energy, so counts and shares are approximate.", "A shell's centre is the mean energy of the middle 80% of its filled states, over all its element's atoms, and its marks are the means around their 10% and 90% points. Its count includes its share of the bonds, so a formally empty shell has one too.", "Energies are from the Fermi level, and states are counted down to −17 eV. A shell may have gaps between its marks, so its centre is a mean and needn't be a level. Weight in a distant band can pull a mark far out, and the centre too.", "Densities of states are of both spins, and are converged to about 5%, except beside narrow peaks and in dips. Those at the Fermi level are averaged over about 0.1 eV, so beside a steep edge they take in its tail.", "The rest of the states lies in shells that aren't named, such as most elements' outer s, or in no orbital, as between the atoms. Most metals' empty p shells aren't projected on, so their neighbours' counts and shares take in part of that weight.", "The d shell of Sm is wide enough to take in part of the neighbours' states, so its weight in the filled states and at the Fermi level can be too high.", "The remaining notes are on the crystal's structure and ground state.", "Sm is calculated as trivalent, with its 4f electrons held in the core, so their moment and levels are left out. Its PAW file is pslibrary's, regenerated with an added f projector that was set by agreement with VASP."], "structure": {"cell": {"a": 7.812, "b": 3.901, "c": 10.561}, "sites": [["Li", "4c", 0.0116, 0.25, 0.1082], ["Sm", "4c", 0.3621, 0.25, 0.864], ["Ge", "4c", 0.2733, 0.25, 0.5658], ["Ge", "4c", 0.346, 0.25, 0.1848]], "relaxed_in": "r²SCAN", "starting_structure": "a measured one from the Crystallography Open Database"}, "values": {"filled_shells": {"Sm 5d": {"electrons_per_atom": 2.2, "centre_eV": -2.57, "lower_mark_eV": -7.8, "upper_mark_eV": -0.5}, "Ge 4s": {"electrons_per_atom": 1.4, "centre_eV": -8.95, "lower_mark_eV": -11.3, "upper_mark_eV": -5.1}, "Ge 4p": {"electrons_per_atom": 3.0, "centre_eV": -3.03, "lower_mark_eV": -6.8, "upper_mark_eV": -1.3}}, "states_at_the_fermi_level_per_eV_per_atom": 0.31, "mean_states_per_eV_per_atom_in_ranges_from_the_fermi_level": {"−1.5 to 0 eV": 0.27, "−0.3 to 0 eV": 0.28, "0 to 0.3 eV": 0.31, "0 to 1.5 eV": 0.36}, "shares_at_the_fermi_level_percent": {"Sm 5d": 55, "Ge 4p": 34, "Ge 4s": 4, "the rest": 7}, "states_at_the_fermi_level_per_eV_per_atom_of_its_element": {"Sm 5d": 0.69, "Ge 4s": 0.024, "Ge 4p": 0.22}}, "ground_state": {"method": "r²SCAN", "program": "our DFT code", "energy_above_hull_meV_per_atom": 0, "magnetic_order_without_4f_moments": "none"}, "notes_on_the_results": {"notes": ["Within 1.5 eV of the Fermi level the density of states, per eV and atom and averaged over about 0.1 eV, is highest (0.53) at +1.25 eV. Within 1.5 eV of the Fermi level it is lowest (0.13) at −0.50 eV."]}, "run_times": {"this_property": ["Our DFT code, r²SCAN single point with density of states (16 atoms, 180 k-points, 1,071-point k-mesh for the density of states): 47 s on 16 vCPUs (AMD EPYC)."]}}